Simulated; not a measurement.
{"fragment": "PH", "formula": "PH", "face": "β-Mo₂N(001)", "about": "Part of a network of reactions for the thermal atomic layer deposition of Mo2N on itself. The slab was cut from the crystal at rev-vdW-DF2's lattice (a = 4.244, c = 7.987 Å), and is 10.3 Å thick, with its lowest 67% of atoms held and Mo and N outermost. In rev-vdW-DF2 it had the lowest surface energy of 12 endings with the film's own formula, of 8 low-index faces that aren't polar, each in its smallest cell. In rev-vdW-DF2's tests of this slab with Cl, CO and an adatom, a finer k-mesh than the energies' moved an energy of adsorption by up to 0.03 eV (1.3%), a wider cell (where the site was the same) by 0.01 eV (0.4%), and more held layers by 0.01 eV (0.6%), where the percentages are of those energies' mean size. In rev-vdW-DF2 3.5% of the bulk crystal's phonon modes are imaginary, down to 125i cm⁻¹, so it may distort, though this slab didn't. By that functional's static energies this ending would take up more N wherever the film is stable, so a lone fragment here binds to a face that would probably be partly covered. Vibrations are taken on a rigid slab, so by the reduced mass the stretch of a bond to one of its N, other than H's, can be a quarter or more too low. The film is taken to be this form of the crystal, though it may grow in another, or be amorphous.", "method": "Plane-wave PAW DFT. rev-vdW-DF2 made the structures and vibrations, from starts that learned potentials proposed, and r²SCAN+rVV10, optB88-vdW and RPBE are single points on those structures. optB88-vdW is close kin to rev-vdW-DF2, so their agreement shows little, and RPBE has no dispersion, so it binds large fragments too weakly. A star marks what is adsorbed. Each fragment is alone in its cell on a clean face, where a film that grows is crowded and rough. Energies are electronic, with no zero-point energy unless they say so. The slab is Mo72N36, with its lowest 72 atoms held, in a cell of 1.08 nm² by 25 Å, with a dipole correction. Its k-mesh is 2×2 shifted for structures and 3×3 shifted for energies, which are extrapolated from a Gaussian smearing of 0.2 eV. Each energy had a search for lower electronic states. rev-vdW-DF2's also tested for a magnet, and the other methods have spin only where it found one. Free molecules and solids were relaxed in rev-vdW-DF2 too, in cells and meshes of their own, and each method has one cutoff for them and the slab. Atoms count as bonded within 1.22 times the sum of their covalent radii plus 0.1 Å, and hollows of different stacking aren't told apart. Wavenumbers are with the slab held still, so by the reduced mass the stretch of a bond to one of its atoms is too low, by up to about half where that atom is much the lighter.", "search": "The learned potential PET-MAD relaxed 32 starts, which were made by docking it at random sites. It then tried 16 changes to the lowest. Another learned potential relaxed 48 more starts. DFT relaxed 2 of the proposed structures.", "known_errors": ["Against 9 binding energies of H, O and small molecules on Ru, Rh and Ir, derived from measurements, the mean absolute error was 0.33 eV (29% of the mean size) in rev-vdW-DF2, 0.49 (43%) in r²SCAN+rVV10, 0.33 (29%) in optB88-vdW and 0.29 (25%) in RPBE. In rev-vdW-DF2, all of them were too strong. RPBE's error is mostly that of NH₃ and two alkanes, which it binds too weakly or not at all. In rev-vdW-DF2, 7 differences between them of over 0.2 eV (0.61 on average) were 25% off, and 100% had the right sign. So rev-vdW-DF2 missed our pass mark (0.2 eV and 25%, with differences under 50% off and 85% right in sign). Trends between faces are barely tested. No measured case had a halogen, a precursor or a large ligand, or was on Mo or a compound.", "A random 75 early fragments were searched again, about three times as hard and from another seed. In rev-vdW-DF2 that found a state over 0.1 eV lower (3% of a mean formation energy) in 6 of them, by at most 0.8 eV. The larger ones among them had had about 50 to 65 starts on PET-MAD, where later ones have 112."], "first_starts_that_became_something_else_on_PET-MAD": {"H* + P*": 16}, "formation_energy_eV": {"reaction": "PH3(g) → PH* + H2(g)", "rev-vdW-DF2": -2.44, "r²SCAN+rVV10": -2.53, "optB88-vdW": -2.34, "RPBE": -1.85, "range": "0.68 eV, 30% of their mean size (0.19 eV without RPBE)", "signs": "agree"}, "in_rev-vdW-DF2": {"bonded": "P to 4 Mo", "bonds_to_the_slab_Å": {"P1–Mo(s)": [2.52, 2.52, 2.54, 2.55]}, "own_bonds_Å": {"P1–H2": 1.43}, "bader_charge_e": -0.65, "bader_charges_e": {"P1": -0.22, "H2": -0.43}, "work_function_eV": {"clean": 4.15, "with_it": 4.27}, "d_band_centre_of_the_bonded_atoms_when_clean_eV": -0.3, "largest_move_of_a_slab_atom_Å": 0.11, "wavenumbers_cm-1": "209 257 276 428 471 2233", "poses_and_their_eV_above_it_on_the_structures_mesh": [["P to 4 Mo", 0.0], ["P to 4 Mo; H to 4 Mo", 0.85]], "structure_Å": "P1 0.00 0.00 1.24; H2 0.00 0.00 2.68; Mo(s) -1.44 -1.44 -0.28; Mo(s) 1.44 1.43 -0.28; Mo(s) -1.44 1.45 -0.23; Mo(s) 1.44 -1.45 -0.23"}, "doubts": ["Some of these results are doubtful; see the notes after them."], "notes_on_the_results": {"doubts": ["It had the program's warning on its electronic state: density in vacuum."]}, "run_times": ["a search for a fragment's poses with the learned potential PET-MAD (110 atoms): 412 s on 16 vCPUs (Intel Xeon).", "relaxations with a learned potential, and not DFT (110 atoms): 10 s on one shared H100.", "rev-vdW-DF2 relaxation of a slab, 3 runs (108 to 110 atoms): 56 to 201 s each on 16 vCPUs (AMD EPYC, Intel Xeon).", "rev-vdW-DF2 single point on a slab, with a search for lower electronic states, 3 runs (108 to 110 atoms): 35 to 882 s each on 16 vCPUs (AMD EPYC, Intel Xeon).", "r²SCAN+rVV10 single point on a slab, with a search for lower electronic states, 2 runs (108 to 110 atoms): 284 to 332 s each on 16 vCPUs (AMD EPYC, Intel Xeon).", "optB88-vdW single point on a slab, with a search for lower electronic states, 2 runs (108 to 110 atoms): 90 to 247 s each on 16 vCPUs (Intel Xeon).", "RPBE single point on a slab, with a search for lower electronic states, 2 runs (108 to 110 atoms): 77 to 180 s each on 16 vCPUs (AMD EPYC, Intel Xeon).", "rev-vdW-DF2 force constants of an adsorbate by finite differences in the DFT code (110 atoms): 215 s on 16 vCPUs (AMD EPYC)."]}